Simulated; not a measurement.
{"formula": "Ti2AlC", "space_group": "R3m", "property": "relaxed structure and formation energy", "method": {"name": "r²SCAN", "program": "dft", "known_error": "On alloys and other crystals with few anions or none in our tests, it missed measured formation enthalpies by 0.05 eV per atom and volumes by 1.5% on average. Its competing phases and elements may have used any of our builds. Put on one zero, their energies agreed within 0.13 meV per atom in nine of ten, but about one magnetic run in fifty ended in another state."}, "notes": ["A learned potential took the relaxation's first steps, and DFT finished it. No distortion of lower symmetry was looked for, except any that an order of spins or orbitals brings, so the crystal may be unstable against one.", "The hull is built from a list of measured and predicted phases of these elements, in the same method. Most of those were relaxed by a learned potential and then loosely by DFT, which in a few left the potential's cell as it was.", "In our tests the cohesive energies of 22 transition metals missed by 0.4 eV per atom on average, and a compound carries its elements' errors in proportion.", "The states at the Fermi level are averaged over about 0.1 eV.", "A label such as Ti1 counts that element's sites, in the structure's order.", "The formation energy is relative to ω-Ti (lower in r²SCAN than its usual form), fcc Al and graphite."], "structure": {"cell": {"a": 3.049, "c": 20.66}, "sites": [["Ti", "3a", 0, 0, 0], ["Ti", "3a", 0, 0, 0.2224], ["Al", "3a", 0, 0, 0.4446], ["C", "3a", 0, 0, 0.6119]], "relaxed_in": "r²SCAN", "before_relaxation": {"source": "a calculated one from the Alexandria database", "space_group": "R3m", "cell": {"a": 3.062, "c": 20.712}, "sites": [["Ti", "3a", 0, 0, 0], ["Ti", "3a", 0, 0, 0.2227], ["Al", "3a", 0, 0, 0.4448], ["C", "3a", 0, 0, 0.612]]}}, "values": {"formation_energy_eV_per_atom": -0.765, "energy_above_hull_meV_per_atom": 27, "cohesive_energy_eV_per_atom": 5.91, "band_gap_eV": 0.0, "states_at_fermi_level_per_eV_per_atom": 0.32, "unenhanced_sommerfeld_coefficient_mJ_per_K2_per_mol_of_atoms": 0.74, "density_g_per_cm3": 4.03, "volume_Å3_per_atom": 13.86, "magnetic_order": "none", "dimensions_of_bonding": 3, "is_polar": true, "nearest_neighbours_Å": {"Ti–C": 2.09, "Ti–Al": 2.89}, "neighbours": {"Ti1": "3 C at 2.09 Å, 9 Ti (3 at 2.89 and 6 at 3.05 Å) and 3 Al at 2.90 Å", "Ti2": "3 C at 2.11 Å, 9 Ti (3 at 2.89 and 6 at 3.05 Å) and 3 Al at 2.89 Å", "Al": "6 Ti (3 at 2.89 and 3 at 2.90 Å) and 6 Al at 3.05 Å", "C": "6 Ti (3 at 2.09 and 3 at 2.11 Å) [CTi₆ octahedron, angles 87 to 94°]"}, "lowest_mixture_of_other_formulas": [{"formula": "Ti5Al2C3", "space_group": "R-3m", "share_of_atoms": 0.833, "formation_energy_eV_per_atom": -0.846, "structure_is_from": "the Materials Project"}, {"formula": "TiAl", "space_group": "P4/mmm", "share_of_atoms": 0.167, "formation_energy_eV_per_atom": -0.444, "structure_is_from": "the Materials Project"}], "energy_above_that_mixture_meV_per_atom": 14}, "measured": ["Measured on Ti2AlC (MAX phase, P63/mmc): Sommerfeld coefficient 1.15 mJ/(K²·mol of atoms) (low-temperature heat capacity).", "Measured on Ti2AlC (MAX phase, P63/mmc): band gap 0 eV (a metal, no gap).", "Measured on Ti2AlC (MAX phase): band gap 0 eV (metallic, no gap).", "Measured on Ti2AlC (211 MAX phase, P63/mmc): density 4.1 g/cm³.", "Measured on Ti2AlC (P63/mmc): density 4.11 g/cm³."], "notes_on_the_results": {"notes": ["Through its 3 C, each Ti shares edges with 3 Ti, and corners with 9 Ti (Ti–C–Ti 93 to 179°). That count leaves out Al.", "The crystal lies 27 meV per atom above another structure of this formula, one from the Materials Project in space group P6_3/mmc. That structure has a formation energy of −0.792 eV per atom and 13.9 Å³ per atom, and is listed with 8 atoms in its primitive cell. On its own mesh of k-points, that structure's gap is zero in r²SCAN. The Materials Project or the COD lists a sample in that space group.", "No lower state came from starting with parallel spins."]}, "run_times": {"relaxation_and_ground_state": ["The learned potential PET-MAD, first guess at the structure, which DFT may not use (4 atoms): 16 s on 4 vCPUs (AMD EPYC).", "r²SCAN single point, 4 runs (4 atoms): from 6 s (200 k-points, spin-polarised) to 8 s (722 k-points, spin-polarised, light settings) on 4 vCPUs (AMD EPYC), summing to 27 s.", "r²SCAN relaxation (4 atoms, 722 k-points, 5 steps): 9 s on 4 vCPUs (AMD EPYC).", "r²SCAN relaxation (4 atoms, 4,624 k-points, 5 steps): 13 s on 16 vCPUs (AMD EPYC).", "r²SCAN single point with band energies (4 atoms, 1,024 k-points, bands at 438 k-points): 9 s on 4 vCPUs (AMD EPYC).", "Together these used 7.5 vCPU-minutes."]}}